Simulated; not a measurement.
{"formula": "MnTcO4Cl", "space_group": "C2/m", "property": "band gap", "method": {"name": "HSE06, without phonons or spin–orbit coupling", "program": "dft", "known_error": "In our tests on 44 magnetic insulators of 3d metals, HSE06 missed the measured gap, mostly an edge of absorption, by 0.7 eV on average, and was usually too wide."}, "notes": ["Whether the gap is direct is judged in the zone of the magnetic cell, which is twice as large as the crystal's primitive cell and folds its bands.", "The remaining notes are on the crystal's structure and ground state.", "r²SCAN+U can choose the wrong magnetic order, or give one to a crystal that really has none."], "structure": {"cell": {"a": 9.04, "b": 7.058, "c": 9.41, "beta": 120.01}, "sites": [["Mn", "4i", 0.1633, 0, 0.2033], ["Tc", "4i", 0.3623, 0, 0.6657], ["O", "4i", 0.2105, 0, 0.4607], ["O", "4i", 0.4389, 0, 0.3163], ["O", "8j", 0.1631, 0.3025, 0.243], ["Cl", "4i", 0.1482, 0, 0.9361]], "relaxed_in": "r²SCAN+U (U = 1.7 eV on Mn)", "starting_structure": "a calculated one from the Alexandria database"}, "values": {"band_gap_eV": 2.36, "gap_type": "indirect", "least_direct_gap_eV": 2.42, "sizes_of_the_largest_moments_within_atomic_spheres_μB": {"Mn": 4.22}}, "ground_state": {"method": "r²SCAN+U", "program": "dft", "energy_above_hull_meV_per_atom": 9, "band_gap_eV": 1.62, "magnetic_order": "antiferromagnetic"}, "run_times": {"this_property": ["HSE06 single point with band energies (28 atoms, 18 k-points, bands at 9 k-points, spin-polarised): 87 s on 32 vCPUs (Intel Xeon)."]}}